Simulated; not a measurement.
{"material": "amorphous Sn₆₇In₂₂Ga₁₁ oxide", "family": "amorphous oxide semiconductors", "design": {"base": "Sn", "second": "In", "second_percent": 22, "third": "Ga", "third_percent": 11, "fourth": null, "fourth_percent": 0}, "nominal_atomic_percent": {"Ga": 3.88, "In": 7.76, "O": 64.73, "Sn": 23.63}, "method": "One cell of this glass, which learned potentials quenched from the melt and DFT then relaxed. One cell's values scatter about the glass's. Springs kept the hot anions from pairing. So fast a quench leaves more disorder than a real glass has, and the composition may really crystallise or unmix. VASP then calculated the cells in r²SCAN+rVV10 at one k-point, without spin. A cell counts as relaxed if no force is over 0.15 eV/Å. A learned potential proposes how the ions follow a strain or a field, and directions in which it slides are pinned. That can leave one cell's modulus a fifth too high. The moduli are Voigt's averages, an upper bound. Neighbours are counted within 1.32 times the cation's usual distance to its three nearest anions, and their means are over the cations. The mean bond length averages each kind of bond's median. The formation energy is from the elements' crystals and molecules, whose runs had their own cutoff and k-meshes, with no correction. The electrons' responses are plain r²SCAN's. The spectrum is of independent electrons on a finer mesh, with the empty bands raised by HSE06's shift. Tauc's line is fitted where α is 30,000 to 200,000 per cm, and no gap is given where it ends well below the cells' lowest transitions. The index is at 633 nm, from ε∞ in a finite field, with that spectrum's dispersion.", "check_against_measurements": {"summary": "Against measurements on dense films and bulk glasses of oxides and oxynitrides, this method's mean error, and its root-mean-square error in a change, were: density 1% low and 5% (45 cases); Young's modulus 18% low and 21% (29 cases); index 1% high and 3% (34 cases); dielectric constant κ 3% low and 37% (76 cases); Tauc gap 13% low and 23% (31 cases, and 1 with no value). Over amorphous materials of all sorts, they were 1% high and 2% for 50 bond lengths, and 1% high and 13% for 53 coordination numbers. No formation energy or thermal conductivity was compared.", "properties": {"density": {"bar": "met", "least_change_taken_as_resolved": "12%"}, "Young's modulus": {"bar": "missed, with an error in a change of 21% (23% among films), against a bar of 11% and 64% for predicting no change", "least_change_taken_as_resolved": "26%"}, "refractive index": {"bar": "missed, with an error in a change of 4.1% among films, against a bar of 3.5% and 19% for predicting no change", "least_change_taken_as_resolved": "7%"}, "dielectric constant κ": {"bar": "missed, with an error in a change of 37% (45% among films), against a bar of 15% and 90% for predicting no change", "least_change_taken_as_resolved": "57%"}, "mean bond length": {"bar": "missed, with an error in a change of 2.7% among films, against a bar of 2% and 22% for predicting no change", "least_change_taken_as_resolved": "4%"}, "mean coordination number": {"bar": "missed, with an error in a change of 13% (15% among films), against a bar of 10% and 69% for predicting no change", "least_change_taken_as_resolved": "17%"}}}, "atoms_in_the_cell": {"Ga": 4, "In": 8, "O": 66, "Sn": 24}, "density_g_per_cm3": 6.505, "youngs_modulus_gpa": 114.478, "mean_coordination": 5.75, "mean_bond_length_angstrom": 2.079, "formation_energy_ev_per_atom": -1.769, "bulk_modulus_gpa": 113.988, "shear_modulus_gpa": 42.952, "failures": [], "structure_from_the_learned_potential": {"cubic_cell_side_angstrom": 10.941, "positions_angstrom": {"Ga": [[1.08, 8.155, 9.215], [6.082, 2.23, 5.849], [2.325, 5.081, 9.982], [1.318, 7.814, 6.323]], "In": [[0.54, 10.132, 4.37], [8.39, 2.471, 8.46], [3.037, 7.421, 3.851], [0.779, 7.628, 1.457], [4.103, 10.206, 5.777], [8.424, 4.943, 6.257], [7.694, 0.696, 0.092], [3.66, 0.806, 8.904]], "O": [[6.396, 2.416, 4.007], [1.006, 1.165, 4.741], [0.134, 6.956, 7.827], [0.632, 0.572, 1.118], [4.478, 10.386, 1.984], [9.729, 7.308, 0.864], [10.714, 9.468, 8.643], [1.378, 6.576, 4.973], [5.983, 0.526, 6.445], [9.217, 10.102, 0.07], [7.28, 6.748, 0.653], [4.404, 7.576, 9.836], [6.543, 0.023, 3.343], [8.076, 0.461, 8.886], [4.918, 8.725, 4.368], [10.796, 3.457, 2.857], [6.795, 8.774, 9.472], [3.029, 1.601, 1.846], [8.908, 1.526, 1.731], [6.9, 3.351, 7.152], [6.886, 9.68, 0.925], [5.014, 9.135, 7.354], [3.406, 5.436, 8.398], [1.438, 3.503, 0.512], [8.738, 6.979, 5.974], [4.912, 6.139, 3.474], [10.103, 1.826, 7.382], [7.598, 2.719, 10.322], [5.869, 6.239, 7.23], [3.126, 0.771, 6.921], [8.73, 2.121, 5.075], [7.995, 4.254, 2.697], [4.491, 3.275, 6.177], [10.827, 8.598, 3.134], [1.085, 6.536, 10.306], [2.106, 3.722, 4.14], [9.281, 10.33, 4.152], [3.926, 0.942, 4.444], [3.858, 6.943, 5.858], [8.956, 7.188, 9.213], [10.645, 8.758, 5.86], [9.175, 4.459, 8.162], [1.572, 0.892, 9.284], [4.965, 7.948, 1.302], [5.537, 0.09, 9.463], [4.395, 3.382, 2.894], [10.246, 1.885, 10.086], [5.907, 4.956, 9.622], [9.762, 6.238, 3.35], [4.458, 2.791, 9.193], [6.78, 5.144, 5.015], [7.996, 9.343, 6.782], [7.303, 7.868, 3.72], [1.4, 2.977, 6.693], [9.771, 4.584, 0.219], [1.747, 5.837, 2.451], [2.349, 8.264, 7.872], [10.305, 4.386, 5.474], [0.902, 4.317, 9.038], [5.94, 4.618, 1.211], [5.896, 1.649, 1.007], [1.077, 9.131, 10.844], [3.359, 10.306, 10.505], [3.557, 5.011, 0.402], [2.342, 8.8, 2.298], [2.267, 9.163, 5.197]], "Sn": [[2.813, 2.255, 5.479], [5.753, 3.224, 10.726], [6.71, 10.254, 7.936], [5.789, 6.91, 5.167], [5.279, 6.24, 0.219], [0.456, 5.124, 3.939], [9.253, 8.104, 4.285], [9.446, 8.253, 7.489], [0.671, 2.446, 8.515], [5.135, 9.371, 10.662], [10.62, 2.425, 5.516], [6.089, 4.41, 3.247], [8.277, 8.34, 10.781], [4.901, 1.335, 2.73], [2.49, 10.617, 1.349], [5.084, 4.363, 7.839], [8.248, 0.998, 3.556], [10.575, 2.661, 1.054], [4.169, 7.337, 7.832], [10.271, 5.61, 9.386], [2.607, 3.794, 2.089], [5.983, 9.113, 2.703], [10.924, 10.769, 10.238], [8.763, 5.665, 1.62]]}}, "structure_relaxed_by_dft": {"cubic_cell_side_angstrom": 10.921, "positions_angstrom": {"Ga": [[1.085, 8.142, 9.198], [6.072, 2.225, 5.832], [2.318, 5.066, 9.967], [1.326, 7.801, 6.309]], "In": [[0.547, 10.111, 4.34], [8.374, 2.451, 8.427], [3.037, 7.407, 3.836], [0.782, 7.613, 1.449], [4.089, 10.189, 5.77], [8.406, 4.933, 6.246], [7.672, 0.693, 0.092], [3.657, 0.803, 8.884]], "O": [[6.397, 2.412, 3.992], [1.011, 1.159, 4.723], [0.136, 6.939, 7.813], [0.627, 0.58, 1.12], [4.474, 10.365, 1.963], [9.711, 7.296, 0.856], [10.688, 9.458, 8.621], [1.384, 6.557, 4.962], [5.962, 0.523, 6.446], [9.2, 10.078, 0.078], [7.26, 6.733, 0.658], [4.382, 7.56, 9.83], [6.528, 0.016, 3.344], [8.078, 0.443, 8.867], [4.934, 8.717, 4.38], [10.759, 3.423, 2.879], [6.771, 8.747, 9.453], [3.025, 1.602, 1.829], [8.882, 1.527, 1.725], [6.881, 3.345, 7.146], [6.881, 9.655, 0.928], [4.99, 9.136, 7.368], [3.402, 5.43, 8.387], [1.429, 3.503, 0.518], [8.715, 6.968, 5.956], [4.912, 6.141, 3.46], [10.088, 1.812, 7.352], [7.581, 2.711, 10.288], [5.878, 6.239, 7.228], [3.102, 0.773, 6.907], [8.699, 2.104, 5.089], [7.986, 4.244, 2.702], [4.478, 3.278, 6.161], [10.811, 8.58, 3.114], [1.082, 6.522, 10.298], [2.099, 3.715, 4.122], [9.261, 10.315, 4.138], [3.93, 0.945, 4.437], [3.86, 6.921, 5.853], [8.936, 7.179, 9.192], [10.627, 8.748, 5.846], [9.156, 4.446, 8.149], [1.568, 0.886, 9.262], [4.946, 7.928, 1.312], [5.539, 0.106, 9.47], [4.387, 3.378, 2.91], [10.215, 1.885, 10.062], [5.903, 4.959, 9.602], [9.751, 6.222, 3.348], [4.435, 2.793, 9.177], [6.752, 5.126, 5.015], [7.959, 9.312, 6.765], [7.306, 7.843, 3.685], [1.395, 2.985, 6.674], [9.754, 4.575, 0.231], [1.747, 5.829, 2.436], [2.357, 8.255, 7.858], [10.28, 4.38, 5.466], [0.895, 4.302, 9.019], [5.936, 4.602, 1.213], [5.881, 1.651, 1.007], [1.072, 9.122, 10.83], [3.342, 10.274, 10.469], [3.553, 4.999, 0.415], [2.334, 8.804, 2.303], [2.272, 9.148, 5.175]], "Sn": [[2.807, 2.26, 5.464], [5.745, 3.221, 10.701], [6.695, 10.237, 7.929], [5.795, 6.905, 5.162], [5.267, 6.226, 0.23], [0.461, 5.11, 3.932], [9.247, 8.088, 4.274], [9.428, 8.243, 7.469], [0.669, 2.437, 8.484], [5.122, 9.353, 10.649], [10.599, 2.422, 5.487], [6.082, 4.401, 3.242], [8.257, 8.32, 10.761], [4.893, 1.33, 2.723], [2.483, 10.602, 1.333], [5.077, 4.359, 7.821], [8.228, 1.0, 3.549], [10.554, 2.65, 1.057], [4.172, 7.326, 7.827], [10.246, 5.597, 9.371], [2.617, 3.793, 2.077], [5.976, 9.093, 2.7], [10.894, 10.754, 10.214], [8.748, 5.658, 1.626]]}}, "run_times": ["melt and quench on the learned potential PET-MAD-S 1.6 (with VASP's single points, to correct its pressure), 6 runs (102 atoms): 3,422 to 5,013 s each on 16 vCPUs (AMD EPYC, Intel Xeon).", "r²SCAN+rVV10 relaxation in VASP, 6 runs (102 atoms): 712 to 9,335 s each on 16 vCPUs (AMD EPYC, Intel Xeon).", "r²SCAN response to a field in VASP, 3 runs (102 atoms): 1,257 to 3,585 s each on 16 vCPUs (AMD EPYC, Intel Xeon).", "r²SCAN+rVV10 force constants in VASP, 3 runs (102 atoms): 1,266 to 1,491 s each on 16 vCPUs (AMD EPYC, Intel Xeon).", "r²SCAN+rVV10 elastic constants in VASP, 4 runs (102 atoms): 2,110 to 3,050 s each on 16 vCPUs (AMD EPYC, Intel Xeon).", "HSE06 levels in VASP, 3 runs (102 atoms): 271 to 350 s each on 16 vCPUs (AMD EPYC, Intel Xeon).", "r²SCAN optical spectrum in VASP, 3 runs (102 atoms): 1,630 to 2,199 s each on 16 vCPUs (AMD EPYC, Intel Xeon).", "r²SCAN+rVV10 elastic constants in VASP, with no result: 2,129 s on 16 vCPUs (AMD EPYC)."]}